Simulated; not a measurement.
{"material": "amorphous Sn₀.₆Sr₀.₄O₁.₆ on 4H-SiC", "family": "amorphous insulators on GaN and silicon carbide", "design": {"channel": "4H-SiC", "host": "Sn", "guest": "Sr", "share": 0.4, "nitrogen": 0}, "what": "one cell of amorphous Sn₀.₆Sr₀.₄O₁.₆", "formula": "Sn24Sr16O64", "method": "Quenched from the melt with the learned potential PET-MAD, which also gave the vibrations, and relaxed with its cell in r²SCAN (our DFT code). The gap with vibrations is from one snapshot, so its difference from the gap at rest is noisy. A gap is at Γ. It passes over one filled level for every 20 anions, and up to as many empty ones that are spread over fewer than ten atoms. The optical permittivity is from r²SCAN in VASP.", "check_against_measurements": {"summary": "Barriers for holes were compared with 18 photoemission values from three groups, mostly of simple oxides on GaN. A change of insulator within one group's values was 0.63 eV off, against 1.03 eV for predicting no change, but among the metal oxides alone it was hardly better than predicting no change. Barriers for electrons failed the same check (1.6 eV off, no better than no change), and oxynitrides, the interface's own dipole and the other properties are unchecked.", "properties": {"barrier for holes": {"bar": "missed, with an error in a change of 0.63 eV, where 0.5 was allowed and predicting no change gives 1.03", "least_change_taken_as_resolved": "0.65 eV"}}, "failed": {"barrier for electrons": "an error in a change of 1.63 eV, against a bar of 0.50 and 1.60 for predicting no change"}}, "known_limit": "Against 12 measured cases on GaN and SiC, ten of this method's conduction edges were within about 0.8 eV, as often high as low. MgO's was about 3 eV too low, and that of an oxide of Al and Ti 1.5 eV too high. So a change in the barrier for electrons between insulators was no better than predicting none.", "caveats": ["By our own rule, a cell is partly crystallised if its cations' strongest Bragg peak is over half a perfect crystal's. Glassy ones have 0.15 to 0.4 of it, and some lie between.", "The hybrid's gaps of these glasses can miss those of real films by about 2 eV either way. Silica's is 9.9 eV against a measured 8.9 (Afanas'ev and Stesmans, 2000), and MgO's barriers on GaN are 2.3 eV for holes and 0.1 for electrons, against a measured 1.2 and 2.8 (Supardan and colleagues, 2019)."], "quench_ps": 14.1, "partly_crystallised": false, "density_g_cm3": 5.192, "optical_permittivity_zz": 3.368, "gap_ev": {"r2scan": 2.288, "hse06": 3.302, "dielectric_dependent_pbe0": 4.47, "dielectric_dependent_pbe0_with_vibrations": 4.225}, "cations": {"Sn": {"anions_around": 5.417, "median_bond_angstrom": 2.055}, "Sr": {"anions_around": 6.312, "median_bond_angstrom": 2.558}}, "largest_force_left_ev_angstrom": 0.02, "structure_from_learned_potential": {"lattice_angstrom": [[11.872, 0.0, 0.0], [0.0, 11.872, 0.0], [0.0, 0.0, 11.872]], "sites_fractional": [["O", 0.2901, 0.8243, 0.1389], ["Sn", 0.7021, 0.0647, 0.076], ["Sn", 0.2934, 0.002, 0.5212], ["O", 0.1371, 0.9743, 0.5591], ["Sn", 0.3279, 0.2231, 0.3607], ["O", 0.2494, 0.7185, 0.6033], ["O", 0.0325, 0.714, 0.7404], ["Sn", 0.7695, 0.5062, 0.4517], ["O", 0.2012, 0.5305, 0.743], ["O", 0.7159, 0.7093, 0.1813], ["Sn", 0.406, 0.1941, 0.6804], ["O", 0.475, 0.7121, 0.3382], ["O", 0.4105, 0.3663, 0.6635], ["O", 0.4468, 0.3372, 0.4097], ["Sr", 0.2075, 0.3612, 0.5919], ["Sn", 0.0021, 0.0001, 0.0489], ["O", 0.395, 0.0195, 0.661], ["O", 0.844, 0.4413, 0.5816], ["Sn", 0.4674, 0.4584, 0.5299], ["O", 0.6169, 0.9095, 0.0785], ["O", 0.2632, 0.7343, 0.3765], ["Sn", 0.8749, 0.2112, 0.2653], ["O", 0.0115, 0.1348, 0.1595], ["Sr", 0.8578, 0.8513, 0.2514], ["O", 0.0458, 0.732, 0.464], ["O", 0.9686, 0.3562, 0.1953], ["O", 0.6072, 0.0878, 0.2156], ["O", 0.5905, 0.6818, 0.9489], ["O", 0.7668, 0.8175, 0.8597], ["O", 0.8564, 0.588, 0.8289], ["Sn", 0.9206, 0.7444, 0.8757], ["Sr", 0.6522, 0.6629, 0.7362], ["Sr", 0.269, 0.4022, 0.8805], ["O", 0.5189, 0.0809, 0.4312], ["O", 0.708, 0.667, 0.4211], ["O", 0.6218, 0.8601, 0.6301], ["O", 0.5001, 0.624, 0.5865], ["Sr", 0.5758, 0.2757, 0.8623], ["O", 0.6615, 0.8948, 0.3647], ["Sn", 0.6056, 0.632, 0.2782], ["Sr", 0.7634, 0.0025, 0.7653], ["O", 0.663, 0.1076, 0.923], ["O", 0.2461, 0.8466, 0.8321], ["O", 0.8662, 0.708, 0.0322], ["O", 0.9065, 0.5087, 0.3533], ["Sr", 0.1168, 0.9972, 0.7765], ["Sn", 0.0223, 0.2723, 0.0562], ["O", 0.7837, 0.3161, 0.7995], ["Sr", 0.8616, 0.5402, 0.1632], ["Sn", 0.942, 0.2503, 0.8041], ["Sn", 0.1916, 0.8322, 0.0025], ["O", 0.3034, 0.1794, 0.5434], ["Sn", 0.5496, 0.0036, 0.5774], ["Sr", 0.737, 0.267, 0.5849], ["O", 0.6307, 0.437, 0.5322], ["Sn", 0.3902, 0.7147, 0.4955], ["O", 0.1716, 0.0072, 0.0007], ["O", 0.0234, 0.8717, 0.9222], ["Sr", 0.5764, 0.3117, 0.2404], ["Sr", 0.4748, 0.923, 0.2616], ["O", 0.8827, 0.876, 0.4608], ["O", 0.2853, 0.049, 0.3575], ["O", 0.7848, 0.2127, 0.1217], ["O", 0.7132, 0.4596, 0.0489], ["Sr", 0.9509, 0.0686, 0.5121], ["Sn", 0.7061, 0.7815, 0.0213], ["O", 0.1845, 0.6684, 0.9513], ["O", 0.7286, 0.2367, 0.3671], ["Sn", 0.0458, 0.4048, 0.3557], ["O", 0.4513, 0.4016, 0.9806], ["O", 0.9856, 0.1433, 0.9316], ["Sn", 0.9679, 0.7983, 0.5931], ["Sn", 0.729, 0.8175, 0.5011], ["Sr", 0.1619, 0.8894, 0.3047], ["Sn", 0.2078, 0.6928, 0.7716], ["Sn", 0.1653, 0.6167, 0.4512], ["Sn", 0.5589, 0.5249, 0.001], ["O", 0.72, 0.0435, 0.5397], ["O", 0.8904, 0.1504, 0.6851], ["O", 0.0454, 0.8724, 0.1512], ["O", 0.8166, 0.7206, 0.616], ["Sn", 0.6834, 0.0699, 0.3694], ["O", 0.9632, 0.2587, 0.4021], ["O", 0.5034, 0.561, 0.1586], ["Sr", 0.3127, 0.154, 0.0363], ["O", 0.6819, 0.4844, 0.3012], ["O", 0.942, 0.3769, 0.9434], ["O", 0.8375, 0.9615, 0.0674], ["O", 0.3269, 0.5408, 0.4713], ["Sn", 0.7882, 0.4522, 0.8977], ["O", 0.3617, 0.2089, 0.8381], ["O", 0.4171, 0.8848, 0.49], ["O", 0.1787, 0.3006, 0.0264], ["O", 0.6287, 0.4819, 0.8419], ["Sr", 0.9911, 0.5082, 0.6925], ["O", 0.1367, 0.5418, 0.2964], ["O", 0.8479, 0.0497, 0.3152], ["Sr", 0.3081, 0.6252, 0.202], ["O", 0.5707, 0.1562, 0.6753], ["O", 0.0804, 0.4849, 0.5113], ["O", 0.9446, 0.9274, 0.6913], ["O", 0.1896, 0.3126, 0.3849], ["O", 0.3902, 0.2117, 0.2096], ["O", 0.0803, 0.3159, 0.7442]]}, "structure_after_r2scan": {"lattice_angstrom": [[12.148, -0.148, 0.228], [-0.148, 11.863, -0.167], [0.228, -0.167, 11.714]], "sites_fractional": [["O", 0.2639, 0.7865, 0.1274], ["Sn", 0.7082, 0.0634, 0.0782], ["Sn", 0.3048, 0.0072, 0.5077], ["O", 0.1504, 0.9749, 0.5398], ["Sn", 0.3275, 0.2283, 0.3517], ["O", 0.2409, 0.7114, 0.6014], ["O", 0.0229, 0.7119, 0.7228], ["Sn", 0.7662, 0.5122, 0.4575], ["O", 0.1935, 0.5255, 0.7525], ["O", 0.7134, 0.7068, 0.1856], ["Sn", 0.4048, 0.202, 0.6745], ["O", 0.4798, 0.7111, 0.342], ["O", 0.3996, 0.3728, 0.6629], ["O", 0.4456, 0.3399, 0.4072], ["Sr", 0.2058, 0.3623, 0.5851], ["Sn", 0.0033, 0.0101, 0.0423], ["O", 0.3863, 0.0276, 0.6601], ["O", 0.8277, 0.4605, 0.5964], ["Sn", 0.4639, 0.4631, 0.5296], ["O", 0.6283, 0.9051, 0.0853], ["O", 0.2706, 0.7362, 0.378], ["Sn", 0.8764, 0.2159, 0.2657], ["O", 0.0129, 0.1465, 0.1539], ["Sr", 0.858, 0.8543, 0.2439], ["O", 0.0502, 0.7361, 0.4539], ["O", 0.9696, 0.3636, 0.1935], ["O", 0.613, 0.0889, 0.2215], ["O", 0.594, 0.6762, 0.9564], ["O", 0.7807, 0.8029, 0.8653], ["O", 0.8609, 0.5825, 0.8402], ["Sn", 0.9353, 0.735, 0.89], ["Sr", 0.6589, 0.654, 0.7353], ["Sr", 0.2868, 0.4043, 0.8739], ["O", 0.525, 0.0758, 0.4406], ["O", 0.7046, 0.6716, 0.432], ["O", 0.6136, 0.8598, 0.6384], ["O", 0.49, 0.6265, 0.5934], ["Sr", 0.5772, 0.2615, 0.8713], ["O", 0.668, 0.8954, 0.3612], ["Sn", 0.6095, 0.6288, 0.2878], ["Sr", 0.777, 0.9822, 0.7657], ["O", 0.6706, 0.0991, 0.9239], ["O", 0.2428, 0.8262, 0.8428], ["O", 0.8697, 0.716, 0.0486], ["O", 0.9068, 0.5102, 0.3615], ["Sr", 0.136, 0.9895, 0.769], ["Sn", 0.0239, 0.2816, 0.0489], ["O", 0.7828, 0.3079, 0.8029], ["Sr", 0.8609, 0.5415, 0.1685], ["Sn", 0.9356, 0.24, 0.7991], ["Sn", 0.1651, 0.8291, 0.0078], ["O", 0.3079, 0.1834, 0.5347], ["Sn", 0.5463, 0.0013, 0.5888], ["Sr", 0.7337, 0.2727, 0.5919], ["O", 0.6234, 0.4415, 0.5343], ["Sn", 0.3896, 0.7137, 0.4978], ["O", 0.1731, 0.0062, 0.9981], ["O", 0.0142, 0.8884, 0.9109], ["Sr", 0.5854, 0.3105, 0.2435], ["Sr", 0.488, 0.9207, 0.268], ["O", 0.8861, 0.8771, 0.453], ["O", 0.3018, 0.0468, 0.3418], ["O", 0.7883, 0.2146, 0.1238], ["O", 0.713, 0.454, 0.0545], ["Sr", 0.9632, 0.073, 0.5095], ["Sn", 0.7121, 0.7752, 0.0246], ["O", 0.0936, 0.6816, 0.9354], ["O", 0.7316, 0.2394, 0.3746], ["Sn", 0.0455, 0.4096, 0.3552], ["O", 0.4517, 0.4031, 0.9809], ["O", 0.9934, 0.1461, 0.9246], ["Sn", 0.9655, 0.8015, 0.5846], ["Sn", 0.7294, 0.8322, 0.5038], ["Sr", 0.1599, 0.878, 0.3067], ["Sn", 0.1845, 0.6877, 0.7667], ["Sn", 0.1665, 0.6217, 0.4542], ["Sn", 0.565, 0.5193, 0.0068], ["O", 0.7169, 0.031, 0.5442], ["O", 0.8731, 0.1464, 0.6785], ["O", 0.0462, 0.8814, 0.1443], ["O", 0.8105, 0.7456, 0.6219], ["Sn", 0.6873, 0.0713, 0.3747], ["O", 0.9628, 0.2657, 0.4023], ["O", 0.5127, 0.5479, 0.1704], ["Sr", 0.3017, 0.1629, 0.0354], ["O", 0.6898, 0.4855, 0.305], ["O", 0.9412, 0.3734, 0.9368], ["O", 0.8433, 0.9701, 0.0683], ["O", 0.3288, 0.5417, 0.4652], ["Sn", 0.7888, 0.4458, 0.9005], ["O", 0.3607, 0.2116, 0.8365], ["O", 0.4204, 0.8833, 0.4951], ["O", 0.1778, 0.313, 0.0188], ["O", 0.6351, 0.4729, 0.8456], ["Sr", 0.9875, 0.4966, 0.698], ["O", 0.1408, 0.5415, 0.2976], ["O", 0.8495, 0.0559, 0.3171], ["Sr", 0.3204, 0.6112, 0.214], ["O", 0.5641, 0.1628, 0.6759], ["O", 0.0818, 0.4877, 0.5137], ["O", 0.9651, 0.9404, 0.6769], ["O", 0.1878, 0.3098, 0.3758], ["O", 0.3968, 0.2221, 0.1999], ["O", 0.067, 0.3021, 0.7208]]}, "run_times": ["r²SCAN and HSE06 on the channel's crystal in our DFT code (8 atoms): 8 s on 16 vCPUs (Intel Xeon).", "melt, quench and vibrations of the glass with PET-MAD, 6 runs (104 atoms): 1,438 to 1,972 s each on 4 vCPUs (AMD EPYC).", "r²SCAN relaxation of the glass in our DFT code, 6 runs (104 atoms): 246 to 661 s each on 16 vCPUs (Intel Xeon).", "levels of the glass in our DFT code, once with HSE06 and twice with dielectric-dependent PBE0, 6 runs (104 atoms): 489 to 994 s each on 16 vCPUs (Intel Xeon).", "melt and quench of the insulator on the channel with PET-MAD, 10 runs (279 atoms): 1,018 to 1,504 s each on 16 vCPUs (AMD EPYC).", "r²SCAN relaxation of the stack in our DFT code, 10 runs (375 atoms): 306 to 969 s each on 16 vCPUs (Intel Xeon)."]}